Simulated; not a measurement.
{"formula": "Rb4CuPu3O12", "space_group": "P1", "property": "magnetic ground state among collinear orders", "method": {"name": "r²SCAN+U (U = 1 eV on Pu)", "program": "dft", "known_error": "Our tests don't give its error for the magnetic order of a compound of Np or Pu, and it can choose the wrong order, or give one to a crystal that really has none."}, "notes": ["The moments are spins alone, and a site's is that within a sphere whose radius is about 0.4 of its atom's shortest bond.", "A label such as Pu2 counts that element's sites, in the structure's order.", "The values with spin–orbit coupling rest on a further run, with no atom moved and the spins started along c. All the others leave it out. A small change in an actinide's spin doesn't show that the coupling matters little.", "The moments on plutonium are the spins alone, without the orbital moment, which opposes the spin and is usually as large or larger. The real moments on plutonium, and their order, may be quite different, or they may vanish.", "With spin–orbit coupling a gap in r²SCAN+U is usually too narrow, so it needn't be nearer the real one than the gap without.", "With a U, an order of the f orbitals can distort a crystal far more than it really does."], "caution": "Some of these results are doubtful; see the notes after them.", "values": {"magnetic_order": "ferrimagnetic", "kind_of_order_is_decided_in_this_method": false, "net_moment_μB_per_formula_unit": 3.0, "magnetisation_T": 0.11, "site_moments_μB": {"Pu2": 1.89, "Pu1": 1.76, "Pu3": -1.13, "O10": 0.05, "O2": 0.05, "O11": 0.05, "O3": 0.05, "O7": -0.09, "O6": -0.09, "O9": -0.1, "O5": -0.14, "O8": -0.1, "O4": -0.1, "O1": 0.05, "O12": 0.08}, "with_spin_orbit": {"sizes_of_spin_moments_μB": {"Pu": {"from": 1.03, "to": 1.7}}, "net_spin_moment_μB_per_formula_unit": 2.75}, "without_it_on_the_same_k_points": {"sizes_of_spin_moments_μB": {"Pu": {"from": 1.13, "to": 1.89}}, "net_spin_moment_μB_per_formula_unit": 3.0}, "list_of_orders": [{"order": "spins opposed in none of the Pu1–Pu2 pairs at 4.33 Å, none of the Pu1–Pu3 pairs at 4.33 Å, all of the Pu2–Pu3 pairs at 4.35 Å and none of the Pu1–Pu3 pairs at 4.36 Å", "energy_meV_per_magnetic_atom": -0.4}, {"order": "spins opposed in none of the Pu1–Pu2 pairs at 4.33 Å, all of the Pu1–Pu3 pairs at 4.33 Å, half of the Pu2–Pu3 pairs at 4.35 Å and none of the Pu1–Pu3 pairs at 4.36 Å", "energy_meV_per_magnetic_atom": -0.4}, {"order": "parallel spins", "energy_meV_per_magnetic_atom": 0}, {"order": "the ground state's order (spins opposed in none of the Pu1–Pu2 pairs at 4.33 Å, all of the Pu1–Pu3 pairs at 4.33 Å, all of the Pu2–Pu3 pairs at 4.35 Å and all of the Pu1–Pu3 pairs at 4.36 Å)", "energy_meV_per_magnetic_atom": 0.7}, {"order": "spins opposed in all of the Pu1–Pu2 pairs at 4.33 Å, all of the Pu1–Pu3 pairs at 4.33 Å, all of the Pu2–Pu3 pairs at 4.35 Å and all of the Pu1–Pu3 pairs at 4.36 Å", "energy_meV_per_magnetic_atom": 4.3}]}, "structure": {"cell": {"a": 7.487, "b": 7.501, "c": 7.552, "alpha": 109.59, "beta": 109.46, "gamma": 108.98}, "sites": [["Rb", "1a", 0, 0, 0], ["Rb", "1a", 0.0027, 0.5506, 0.5007], ["Rb", "1a", 0.4496, 0.9962, 0.5002], ["Rb", "1a", 0.499, 0.499, 0.9996], ["Cu", "1a", 0.8931, 0.1061, 0.4998], ["Pu", "1a", 0.4945, 0.5049, 0.5001], ["Pu", "1a", 0.505, 0.0033, 0.0091], ["Pu", "1a", 0.9961, 0.4952, 0.9923], ["O", "1a", 0.0158, 0.2716, 0.7878], ["O", "1a", 0.2361, 0.5058, 0.2422], ["O", "1a", 0.2368, 0.736, 0.9979], ["O", "1a", 0.2847, 0.2959, 0.4972], ["O", "1a", 0.2942, 0.0143, 0.8095], ["O", "1a", 0.4966, 0.7594, 0.7566], ["O", "1a", 0.5057, 0.2476, 0.2555], ["O", "1a", 0.7005, 0.7177, 0.5028], ["O", "1a", 0.7259, 0.9842, 0.2107], ["O", "1a", 0.7565, 0.4906, 0.7487], ["O", "1a", 0.761, 0.26, 0.9978], ["O", "1a", 0.9864, 0.7084, 0.1959]], "relaxed_in": "r²SCAN+U (U = 1 eV on Pu)", "starting_structure": "a calculated one from the Alexandria database"}, "ground_state": {"method": "r²SCAN+U", "program": "dft", "energy_above_hull_meV_per_atom": 79}, "notes_on_the_results": {"notes": ["By their coarse meshes of k-points, the list's energies can be several meV off.", "The crystal's relaxation moved far from the starting structure.", "The crystal's structure is within 0.1 Å of space group Cm.", "The crystal's relaxation began in space group Im-3m with 20 atoms in the primitive cell, and didn't keep that symmetry.", "The magnetic order is undecided, since the lowest states are too close to rank with confidence. One of them has opposed spins and no net moment, and the values are for another. Spins are opposed in all of the Pu1–Pu3 pairs at 4.33 Å and in none of the Pu1–Pu2 pairs at 4.35 Å. The pairs that O bridges at over 140° are Pu–O–Pu at 4.33 Å (177 to 178°), half opposed; and Pu–O–Pu at 4.35 Å (176 to 179°), 3/4 opposed.", "This is the lowest state found from 33 collinear starts. The list's distances and energies, per Pu, are from rougher runs with fewer k-points, on the structure relaxed from parallel spins. With the two compared states relaxed and with the full k-points, this state lies 0.6 meV per Pu below parallel spins. The order that is lowest in the list has no final run to set against this one, so the pattern of the opposed spins is in doubt. The gap depends on the order: in r²SCAN+U and on the same k-points, another state, with opposed spins and no net moment, has a gap that is 0.17 eV wider. The list leaves out further states, from 0.0 up.", "The electrons with a U may settle in several states, and this is the lowest that a search found in this cell. The orbitals with a U have less symmetry than the starting structure, and the atoms were free to follow."]}}